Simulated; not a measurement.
{"formula": "Rb2AgInAs2", "space_group": "Ibam", "property": "effective masses", "method": {"name": "r²SCAN+rVV10 without spin–orbit coupling or phonons, as the bare bands' conductivity masses, averaged over each edge's carriers at 300 K", "program": "The DFT code and BoltzTraP2 26.3.1", "known_error": "In our tests against HSE06 with spin–orbit coupling, r²SCAN's mean masses were 8% off for the electrons of 12 semiconductors and 13% off for the holes of nine, which were mostly too light."}, "notes": ["A carrier's mass is the harmonic mean over directions.", "The distance to the next band is the least at one k-point, among the states within 0.1 eV of the edge.", "Spin–orbit coupling on its heavy atoms can change the masses markedly.", "Coordinates of k are in the reciprocal axes of the conventional cell."], "caution": "The crystal's structure or ground state is in some doubt; see the notes after the results.", "values": {"electron_mass_mₑ": 0.12, "electron_masses_by_direction_mₑ": {"along c": 0.1, "along a": 0.11, "along b": 0.17}, "electron_density_of_states_mass_mₑ": 0.12, "effective_density_of_conduction_states_at_300_K_per_cm3": 9.9e+17, "conduction_bottom_at": "Γ", "distance_to_the_next_conduction_band_eV": 0.2, "hole_mass_mₑ": 0.69, "hole_masses_by_direction_mₑ": {"along a": 0.43, "along c": 0.52, "along b": 12}, "hole_density_of_states_mass_mₑ": 1.8, "effective_density_of_valence_states_at_300_K_per_cm3": 6e+19, "valence_top_at": "zone-boundary point k = (0, 1, 0)", "distance_to_the_next_valence_band_eV": 0.0}, "structure": {"cell": {"a": 6.463, "b": 16.159, "c": 6.551}, "sites": [["Rb", "8j", 0.2286, 0.1742, 0], ["Ag", "4a", 0, 0, 0.25], ["In", "4b", 0.5, 0, 0.25], ["As", "8j", 0.2329, 0.4029, 0]], "relaxed_in": "r²SCAN+rVV10", "starting_structure": "a calculated one from the Alexandria database"}, "ground_state": {"method": "r²SCAN+rVV10", "program": "dft", "energy_above_hull_meV_per_atom": 28, "magnetic_order": "none"}, "notes_on_the_results": {"notes": ["The remaining notes are on the crystal's structure and ground state.", "At its size, the gap in r²SCAN+rVV10 is typically 20 to 40% too narrow, by our tests, and can be under half the real one."]}, "run_times": {"this_property": ["r²SCAN+rVV10 single point with band energies, 6 runs (12 atoms, 64 k-points): from 11 s (bands at 32 k-points) to 69 s (bands at 252 k-points) on 16 vCPUs (Intel Xeon), summing to 3.0 min.", "r²SCAN+rVV10 single point with band energies (12 atoms, 64 k-points, bands at 1 k-point): 16 s on 4 vCPUs (Intel Xeon).", "BoltzTraP2, band interpolation and Boltzmann transport (12 atoms, 5 bands, 641 irreducible k-points): 13 s on 4 vCPUs (AMD EPYC).", "Together these used 51 vCPU-minutes."]}}